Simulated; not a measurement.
{"formula": "La4PdSn8", "space_group": "Pmm2", "property": "Mössbauer parameters", "of": {"nucleus": "119Sn"}, "method": {"name": "r²SCAN", "program": "dft", "known_error": "In our tests its isomer shifts missed 27 measured ones by 0.12 mm/s on average, and its splittings were typically a quarter off, and too large for tin(II)."}, "notes": ["The parameters are for atoms at rest. Velocities are for the γ ray of 23.87 keV. The splitting has the sign of eQVzz, for the excited level's tabulated quadrupole moment Q of −132 mb (Stone, IAEA, INDC(NDS)-0833, 2021). A site's number counts its element's sites in the structure's order.", "The isomer shift is against CaSnO₃ or SnO₂, from the density at the nucleus by a straight line that is fitted to the measured shifts of 27 sites. How well it ranks similar crystals hasn't been tested.", "Spin–orbit coupling is left out, which can move the gradients at and beside Sn. In our tests it moved some heavy elements' by next to nothing, and Bi's in Bi₂Se₃ by over half.", "Where the asymmetry is near 1, the signs and Vzz's axis say little."], "values": {"sites": {"Sn1": {"isomer_shift_mm_per_s": 2.25, "quadrupole_splitting_mm_per_s": 1.85, "Vzz_1e21_V_per_m2": -22.2, "asymmetry": 0.12, "Vzz_axis": "along c"}, "Sn2": {"isomer_shift_mm_per_s": 1.85, "quadrupole_splitting_mm_per_s": 0.71, "Vzz_1e21_V_per_m2": -8.19, "asymmetry": 0.51, "Vzz_axis": "along b"}, "Sn3": {"isomer_shift_mm_per_s": 2.21, "quadrupole_splitting_mm_per_s": 1.6, "Vzz_1e21_V_per_m2": -17.5, "asymmetry": 0.82, "Vzz_axis": "along b"}, "Sn4": {"isomer_shift_mm_per_s": 2.05, "quadrupole_splitting_mm_per_s": 1.95, "Vzz_1e21_V_per_m2": -20.9, "asymmetry": 0.89, "Vzz_axis": "along c"}, "Sn5": {"isomer_shift_mm_per_s": 2.24, "quadrupole_splitting_mm_per_s": 1.54, "Vzz_1e21_V_per_m2": -17.9, "asymmetry": 0.49, "Vzz_axis": "along b"}, "Sn6": {"isomer_shift_mm_per_s": 2.04, "quadrupole_splitting_mm_per_s": -2.1, "Vzz_1e21_V_per_m2": 23.0, "asymmetry": 0.8, "Vzz_axis": "along b"}, "Sn7": {"isomer_shift_mm_per_s": 2.16, "quadrupole_splitting_mm_per_s": 1.45, "Vzz_1e21_V_per_m2": -16.1, "asymmetry": 0.76, "Vzz_axis": "along b"}, "Sn8": {"isomer_shift_mm_per_s": 2.24, "quadrupole_splitting_mm_per_s": 1.99, "Vzz_1e21_V_per_m2": -24.0, "asymmetry": 0.11, "Vzz_axis": "along c"}}, "mean_isomer_shift_mm_per_s": 2.13}, "structure": {"cell": {"a": 4.495, "b": 4.574, "c": 18.14}, "sites": [["La", "1a", 0, 0, 0], ["La", "1b", 0, 0.5, 0.4936], ["La", "1c", 0.5, 0, 0.2065], ["La", "1d", 0.5, 0.5, 0.707], ["Pd", "1a", 0, 0, 0.7858], ["Sn", "1a", 0, 0, 0.3543], ["Sn", "1a", 0, 0, 0.6414], ["Sn", "1b", 0, 0.5, 0.1587], ["Sn", "1b", 0, 0.5, 0.8645], ["Sn", "1c", 0.5, 0, 0.5403], ["Sn", "1c", 0.5, 0, 0.8646], ["Sn", "1d", 0.5, 0.5, 0.0544], ["Sn", "1d", 0.5, 0.5, 0.3456]], "relaxed_in": "r²SCAN", "starting_structure": "a calculated one from the Alexandria database"}, "ground_state": {"method": "r²SCAN", "program": "dft", "energy_above_hull_meV_per_atom": 20, "magnetic_order": "none"}, "notes_on_the_results": {"notes": ["By Löwdin's projections, Sn1's valence shell holds 1.49 s and 2.61 p electrons, of which the p orbital along the axis of Vzz holds 1.06 electrons, and the two across it 0.77 each on average; Sn6's valence shell holds 1.42 s and 2.73 p electrons, of which the p orbital along the axis of Vzz holds 0.76 electrons, and the two across it 0.99 each on average; Sn8's valence shell holds 1.49 s and 2.62 p electrons, of which the p orbital along the axis of Vzz holds 1.07 electrons, and the two across it 0.77 each on average. These counts move charge from anions to cations, so they compare only between sites with like neighbours, and to about 0.03 electron. In our tests such counts followed large changes of a gradient, but not always those of about 10%. In a few test crystals an s electron was worth about +3.6 mm/s of shift, and a p electron −0.4."]}, "run_times": {"this_property": ["r²SCAN single point with electric field gradients, 2 runs (13 atoms): 12 s (224 k-points) and 39 s (504 k-points) on 16 vCPUs (AMD EPYC).", "r²SCAN single point (13 atoms, 224 k-points): 29 s on 16 vCPUs (AMD EPYC).", "Together these used 21 vCPU-minutes."]}}